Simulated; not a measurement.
{"formula": "La2CoRu", "space_group": "P2_1/m", "property": "Mössbauer parameters", "of": {"nucleus": "99Ru"}, "method": {"name": "r²SCAN", "program": "dft", "known_error": "In our tests its isomer shifts missed 11 measured ones by 0.06 mm/s on average, of a range of 1.9."}, "notes": ["The parameters are for atoms at rest. Velocities are for the γ ray of 89.4 keV. The coupling is eQVzz, for the excited level's tabulated quadrupole moment Q of +231 mb (Stone, IAEA, INDC(NDS)-0833, 2021).", "The hyperfine field rests on the calculated magnetic order, leaves out its orbital and dipolar parts, which can be as large, and isn't given as a value. In our tests on two oxides, with parallel spins, it was 0.9 and 2.9 times the measured one.", "The isomer shift is against Ru metal, from the density at the nucleus by a straight line that is fitted to the measured shifts of 11 sites. Four of those are complex ions, which we calculated in salts of our own choice. We haven't compared this nucleus's calculated couplings with measured ones.", "The gradients are those of the magnetic state, whose order, uneven filling of the orbitals or slight distortion can give a site a gradient or an asymmetry that the structure's symmetry forbids.", "Where the asymmetry is near 1, the signs and Vzz's axis say little.", "The remaining notes are on the crystal's structure and ground state.", "r²SCAN puts the magnetic metals Cr, Fe and Co too low in energy beside many of their compounds, so one that has been made can seem unstable, most of all where that element is among its competing phases.", "r²SCAN can give a metal moments that are too large, or that the real one lacks, and can choose the wrong order."], "values": {"sites": {"Ru": {"isomer_shift_mm_per_s": 0.22, "quadrupole_coupling_mm_per_s": 0.55, "Vzz_1e21_V_per_m2": 7.12, "asymmetry": 0.91, "Vzz_axis": "at 88° to its shortest bond (to Co)", "contact_hyperfine_field_T": null}}}, "structure": {"cell": {"a": 6.213, "b": 4.085, "c": 8.548, "beta": 113.83}, "sites": [["La", "2e", 0.2044, 0.25, 0.4264], ["La", "2e", 0.7113, 0.25, 0.9331], ["Co", "2e", 0.6743, 0.25, 0.2765], ["Ru", "2e", 0.1608, 0.25, 0.7773]], "relaxed_in": "r²SCAN", "starting_structure": "a calculated one from the Alexandria database"}, "ground_state": {"method": "r²SCAN", "program": "dft", "energy_above_hull_meV_per_atom": 165, "magnetic_order": "antiferromagnetic"}, "notes_on_the_results": {"notes": ["At Ru the calculation gives a contact hyperfine field of size 6.1 T.", "By Löwdin's projections, Ru's d orbitals hold 7.53 electrons, and dxy + dx²−y² − (dxz + dyz)/2 − dz² is −0.07, with z along the axis of Vzz. These counts move charge from anions to cations, so they compare only between sites with like neighbours, and to about 0.03 electron. A positive imbalance makes Vzz more positive, but uneven p orbitals, which aren't counted, often outweigh it."]}, "run_times": {"this_property": ["r²SCAN single point with electric field gradients, 2 runs (16 atoms, spin-polarised): 2.4 min (240 k-points) and 3.2 min (480 k-points) on 16 vCPUs.", "r²SCAN single point (16 atoms, 240 k-points, spin-polarised): 94 s on 16 vCPUs (AMD EPYC).", "Together these used 1.9 vCPU-hours."]}}